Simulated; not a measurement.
{"formula": "Hf2ZrPd4As4", "space_group": "Pm", "property": "Bader charges", "method": {"name": "r²SCAN, with Bader's analysis of the density", "program": "our DFT code", "known_error": "In our tests on over 100 crystals, our DFT code's and VASP's mean charges of an element differed by 0.01 e in the median, and by about 0.3 e at most, in perchlorates, where our DFT code's match a calculation with all the electrons."}, "notes": ["Sites are numbered by element in the order of the structure's list, and are given only where an element's atoms differ by 0.05 e or more.", "A Bader charge is not an oxidation state: in a salt it's usually smaller, and in an alloy it also counts how the atoms share the space.", "Our own script averages the atoms' charges, and gives any maximum of the density on a bond between two like atoms of a non-metal or metalloid to those atoms.", "Electrons between the atoms, as in an electride, count as an atom's unless the density has a maximum there.", "The values leave out spin–orbit coupling."], "structure": {"cell": {"a": 6.599, "b": 3.908, "c": 7.692, "beta": 90.47}, "sites": [["Hf", "1a", 0, 0, 0], ["Hf", "1a", 0.4944, 0, 0.1302], ["Zr", "1b", 0.5763, 0.5, 0.5093], ["Pd", "1a", 0.408, 0, 0.7588], ["Pd", "1a", 0.8967, 0, 0.3805], ["Pd", "1b", 0.1899, 0.5, 0.2572], ["Pd", "1b", 0.6765, 0.5, 0.8813], ["As", "1a", 0.2928, 0, 0.4454], ["As", "1a", 0.8166, 0, 0.6952], ["As", "1b", 0.2694, 0.5, 0.9341], ["As", "1b", 0.7833, 0.5, 0.1939]], "relaxed_in": "r²SCAN", "starting_structure": "a calculated one from the Open Quantum Materials Database"}, "values": {"mean_charges_e": {"Hf": 1.72, "Zr": 1.73, "Pd": -0.47, "As": -0.83}, "charges_of_unlike_sites_e": {"Pd1": -0.41, "Pd2": -0.39, "Pd3": -0.53, "Pd4": -0.55, "As1": -0.77, "As2": -0.62, "As3": -0.87, "As4": -1.03}, "mean_basin_volumes_Å3": {"Hf": 13.8, "Zr": 14.0, "Pd": 18.2, "As": 21.0}}, "ground_state": {"method": "r²SCAN", "program": "our DFT code", "energy_above_hull_meV_per_atom": 1, "magnetic_order": "none"}, "run_times": {"this_property": ["Our DFT code, r²SCAN single point with Bader charges (11 atoms, 450 k-points): 41 s on 16 vCPUs (AMD EPYC)."]}}